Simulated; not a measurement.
{"material": "amorphous Al₀.₆Nd₀.₄O₁.₅ on Si", "family": "amorphous insulators on silicon, germanium and other cubic channels", "design": {"channel": "Si", "host": "Al", "guest": "Nd", "share": 0.4, "nitrogen": 0}, "what": "one periodic stack of amorphous Al₀.₆Nd₀.₄O₁.₅ and Si(001), with two interfaces", "formula": "Al29Nd19O88Si88", "method": "A stack is periodic, with two abrupt interfaces on Si(001), and has no native oxide, interlayer, hydrogen or fixed charge. The insulator has just enough extra anions to take the electrons of the faces' cut bonds. The insulator was melted and quenched between the faces by the learned potential PET-MAD, with every mass set to 25 u, under restraints that keep the channel whole, its back bonds free of anions, the anions apart and the film unpolarised. Then r²SCAN relaxed it for up to about eight steps at one k-point, with the channel's inner planes held, and lined up the two sides by the potentials at their atoms. The insulator's edges are medians over 6 cells of the glass alone, which PET-MAD quenched and r²SCAN relaxed. They are from PBE0 with 1/ε∞ of exact exchange, in one snapshot of PET-MAD's zero-point and 300 K vibrations. The channel's edges are HSE06's at r²SCAN's lattice, with the valence edge raised as spin–orbit coupling raises r²SCAN's. The code is our DFT code, but for the channel's lattice and spin–orbit shift and the glass's ε∞, which are VASP's.", "check_against_measurements": {"summary": "This method failed its check, against internal photoemission from one group on 12 channels and photoemission from seven groups on silicon. Between channels, a change in the insulator's conduction edge over the channel's valence edge was 0.68 eV off (root mean square), where 0.5 was allowed and predicting no change gives 0.70. A change of insulator was 0.69 eV off for electrons, against 0.64, and 0.87 for holes, against 0.92. Without silica, both were about twice as far off as predicting no change. Against internal photoemission, the conduction edges of insulators other than silica lay 0.5 eV too low on silicon, on average, and 0.5 eV too high on germanium. Barriers for holes were 0.7 eV too high on average, and Al₂O₃'s and HfO₂'s on silicon 0.9 to 2.3 eV too high. Nine of the alloy channels weren't compared, SiGe among them. The channel's gap, which the barrier for electrons subtracts, is unchecked, as are the density, the permittivity and the bonds.", "properties": {}}, "known_limit": "Where our DFT code holds a lanthanide's 4f shell in the core, it uses pslibrary's PAW files with an added f projector. That projector was set by agreement with VASP, so a repeat in VASP isn't wholly independent.", "caveats": ["The potential feels no long-range field, and it sets where the ions near the interface end up, and so the interface's dipole. Melting eight pairs again in r²SCAN moved their mean barriers by up to 0.7 eV, and the standard errors leave that out.", "A stack has a gap if r²SCAN gives it over 0.3 eV at its one k-point. The others are averaged in, and the mean is unsound if they are the majority.", "The learned potential treated Nd as La. DFT has Nd with its 4f shell in the core, so the edges leave out any 4f levels.", "By our own rule, a cell is partly crystallised if its cations' strongest Bragg peak is over half a perfect crystal's. Glassy ones have 0.15 to 0.4 of it, and some lie between.", "The hybrid's gaps of these glasses can miss those of real films by about 2 eV either way. Silica's is 9.9 eV against a measured 8.9 (Afanas'ev and Stesmans, 2000)."], "why_null": "On silicon, melts by this potential put the conduction edges of Al₂O₃, AlN and ZrO₂ 0.9 to 1.7 eV below those from internal photoemission, so such melts' barriers are left null where the cations are mostly Al or mostly Zr.", "against_photoemission": "This very pair wasn't compared. In the check's Al₂O₃ on Si, the insulator's conduction edge over the channel's valence edge is 1.37 eV below the median of 4 series of measurements (whose values span 0.6 eV), and the barrier for holes is 1.87 eV above the median of 6 series of measurements (whose values span 1.0 eV). This design may miss by another amount.", "this_stack": {"electron_barrier_ev": null, "hole_barrier_ev": null, "r2scan_gap_at_one_k_point_ev": 1.214}, "mean_of_all_stacks": {"electron_barrier_ev": null, "hole_barrier_ev": null, "percent_with_a_gap": 100.0}, "partly_crystallised": false, "strongest_bragg_peak_of_the_cations": 0.205, "mean_atom_of_the_channel_faces": {"bonds_to_insulator_anions": 2.062, "bonds_to_insulator_cations": 0.0, "bonds_along_the_face": 0.0, "share_with_under_four_bonds": 0.0}, "largest_force_left_ev_angstrom": 0.2, "quench_ps": 14.1, "structure_from_learned_potential": {"lattice_angstrom": [[10.88, 0.0, 0.0], [0.0, 10.88, 0.0], [0.0, 0.0, 32.0]], "sites_fractional": [["Si", 0.9775, 0.9693, 0.4186], ["Si", 0.2725, 0.2696, 0.4259], ["Si", 0.0175, 0.5227, 0.4236], ["Si", 0.2248, 0.7253, 0.4251], ["Si", 0.5253, 0.0182, 0.4256], ["Si", 0.7337, 0.2222, 0.4259], ["Si", 0.472, 0.4832, 0.4313], ["Si", 0.7676, 0.7679, 0.4212], ["Si", 0.1283, 0.3767, 0.3839], ["Si", 0.3818, 0.1285, 0.3841], ["Si", 0.1275, 0.868, 0.3804], ["Si", 0.3727, 0.6207, 0.3846], ["Si", 0.623, 0.3768, 0.3884], ["Si", 0.8746, 0.1236, 0.3809], ["Si", 0.6231, 0.8753, 0.3814], ["Si", 0.8776, 0.6267, 0.3806], ["Si", 0.0023, 0.2524, 0.3409], ["Si", 0.2535, 0.0026, 0.3413], ["Si", 0.0002, 0.7492, 0.3378], ["Si", 0.2501, 0.4996, 0.34], ["Si", 0.5036, 0.2536, 0.3411], ["Si", 0.7484, 0.9992, 0.3388], ["Si", 0.4967, 0.7478, 0.3412], ["Si", 0.7476, 0.4975, 0.3419], ["Si", 0.125, 0.125, 0.2975], ["Si", 0.375, 0.375, 0.2975], ["Si", 0.125, 0.625, 0.2975], ["Si", 0.375, 0.875, 0.2975], ["Si", 0.625, 0.125, 0.2975], ["Si", 0.875, 0.375, 0.2975], ["Si", 0.625, 0.625, 0.2975], ["Si", 0.875, 0.875, 0.2975], ["Si", 0.0, 0.0, 0.255], ["Si", 0.25, 0.25, 0.255], ["Si", 0.0, 0.5, 0.255], ["Si", 0.25, 0.75, 0.255], ["Si", 0.5, 0.0, 0.255], ["Si", 0.75, 0.25, 0.255], ["Si", 0.5, 0.5, 0.255], ["Si", 0.75, 0.75, 0.255], ["Si", 0.125, 0.375, 0.2125], ["Si", 0.375, 0.125, 0.2125], ["Si", 0.125, 0.875, 0.2125], ["Si", 0.375, 0.625, 0.2125], ["Si", 0.625, 0.375, 0.2125], ["Si", 0.875, 0.125, 0.2125], ["Si", 0.625, 0.875, 0.2125], ["Si", 0.875, 0.625, 0.2125], ["Si", 0.0, 0.25, 0.17], ["Si", 0.25, 0.0, 0.17], ["Si", 0.0, 0.75, 0.17], ["Si", 0.25, 0.5, 0.17], ["Si", 0.5, 0.25, 0.17], ["Si", 0.75, 0.0, 0.17], ["Si", 0.5, 0.75, 0.17], ["Si", 0.75, 0.5, 0.17], ["Si", 0.125, 0.125, 0.1275], ["Si", 0.375, 0.375, 0.1275], ["Si", 0.125, 0.625, 0.1275], ["Si", 0.375, 0.875, 0.1275], ["Si", 0.625, 0.125, 0.1275], ["Si", 0.875, 0.375, 0.1275], ["Si", 0.625, 0.625, 0.1275], ["Si", 0.875, 0.875, 0.1275], ["Si", 0.0053, 0.9948, 0.0858], ["Si", 0.2493, 0.2529, 0.0856], ["Si", 0.0039, 0.4948, 0.0861], ["Si", 0.2546, 0.7464, 0.0833], ["Si", 0.5005, 0.9996, 0.0828], ["Si", 0.7503, 0.2477, 0.0826], ["Si", 0.5006, 0.4964, 0.0825], ["Si", 0.7452, 0.7553, 0.0867], ["Si", 0.1414, 0.3881, 0.0423], ["Si", 0.3704, 0.1277, 0.0422], ["Si", 0.1291, 0.8723, 0.0408], ["Si", 0.3692, 0.6148, 0.0384], ["Si", 0.6267, 0.3707, 0.0373], ["Si", 0.885, 0.1193, 0.0431], ["Si", 0.6278, 0.8741, 0.039], ["Si", 0.8675, 0.6201, 0.0498], ["Si", 0.0246, 0.2455, 0.0059], ["Si", 0.2265, 0.0283, 0.9984], ["Si", 0.9854, 0.7409, 0.0071], ["Si", 0.28, 0.4817, 0.9799], ["Si", 0.4774, 0.2613, 0.9971], ["Si", 0.7966, 0.9644, 0.9999], ["Si", 0.5178, 0.722, 0.9986], ["Si", 0.7357, 0.5277, 0.0008], ["O", 0.1731, 0.1699, 0.7441], ["Al", 0.8513, 0.3931, 0.4963], ["O", 0.4756, 0.9836, 0.6971], ["Al", 0.3314, 0.7681, 0.8211], ["O", 0.3297, 0.5769, 0.9436], ["O", 0.8228, 0.3182, 0.637], ["O", 0.952, 0.4668, 0.4639], ["Al", 0.217, 0.2089, 0.6218], ["Al", 0.4148, 0.0985, 0.614], ["Al", 0.7309, 0.8923, 0.6437], ["O", 0.9623, 0.9998, 0.8332], ["Nd", 0.5694, 0.9593, 0.9318], ["O", 0.6517, 0.1681, 0.7292], ["Al", 0.9718, 0.7292, 0.6342], ["O", 0.7292, 0.6124, 0.7066], ["Nd", 0.8712, 0.7219, 0.9096], ["Al", 0.9553, 0.9777, 0.6892], ["Nd", 0.2356, 0.7723, 0.9345], ["Nd", 0.4524, 0.3838, 0.6613], ["O", 0.7148, 0.049, 0.6557], ["O", 0.8798, 0.6773, 0.5918], ["Al", 0.988, 0.4767, 0.9497], ["O", 0.183, 0.0185, 0.8561], ["O", 0.423, 0.8027, 0.5393], ["Al", 0.2556, 0.298, 0.7256], ["Al", 0.8607, 0.3601, 0.7768], ["Nd", 0.7777, 0.4769, 0.5916], ["O", 0.275, 0.6897, 0.7771], ["O", 0.5738, 0.3099, 0.8742], ["O", 0.0337, 0.6532, 0.9675], ["Nd", 0.2548, 0.621, 0.7058], ["O", 0.4746, 0.7259, 0.6187], ["O", 0.1074, 0.933, 0.6954], ["O", 0.3017, 0.5224, 0.6406], ["Al", 0.3378, 0.0375, 0.8423], ["O", 0.1556, 0.4347, 0.9497], ["O", 0.2824, 0.9716, 0.9561], ["O", 0.9097, 0.3563, 0.5453], ["O", 0.0865, 0.2529, 0.886], ["O", 0.6218, 0.8048, 0.6704], ["O", 0.0774, 0.2658, 0.6066], ["Nd", 0.1025, 0.7915, 0.5328], ["Nd", 0.5857, 0.5664, 0.7687], ["Al", 0.4702, 0.2185, 0.9024], ["O", 0.7144, 0.3943, 0.7956], ["O", 0.886, 0.8582, 0.6557], ["Nd", 0.3587, 0.5874, 0.5768], ["Al", 0.7854, 0.7691, 0.5599], ["O", 0.801, 0.2558, 0.4709], ["Al", 0.9758, 0.2283, 0.5677], ["O", 0.3385, 0.3038, 0.9017], ["O", 0.8488, 0.128, 0.5807], ["O", 0.8229, 0.5077, 0.9599], ["O", 0.4646, 0.7886, 0.9567], ["O", 0.9711, 0.7564, 0.8427], ["Al", 0.3622, 0.8856, 0.4978], ["O", 0.3652, 0.919, 0.8052], ["O", 0.6856, 0.8358, 0.8872], ["O", 0.6667, 0.7336, 0.8023], ["O", 0.9478, 0.1247, 0.6676], ["O", 0.1739, 0.4356, 0.7328], ["Nd", 0.0905, 0.5801, 0.8171], ["Nd", 0.981, 0.1005, 0.9192], ["Al", 0.4646, 0.8577, 0.6569], ["O", 0.2358, 0.2784, 0.6706], ["Nd", 0.1115, 0.2063, 0.8154], ["O", 0.2383, 0.9746, 0.5169], ["O", 0.0357, 0.8806, 0.9118], ["O", 0.2158, 0.2017, 0.4659], ["O", 0.954, 0.6642, 0.756], ["O", 0.2193, 0.4739, 0.8596], ["O", 0.8629, 0.8806, 0.4359], ["O", 0.6291, 0.626, 0.9844], ["O", 0.9786, 0.6008, 0.6686], ["O", 0.9681, 0.3971, 0.815], ["Al", 0.6176, 0.7258, 0.8546], ["O", 0.8849, 0.8504, 0.5284], ["O", 0.3723, 0.3739, 0.4418], ["Al", 0.1472, 0.0881, 0.4944], ["O", 0.5137, 0.182, 0.6475], ["O", 0.332, 0.1629, 0.8081], ["O", 0.2087, 0.7736, 0.8584], ["O", 0.6976, 0.8731, 0.5898], ["O", 0.4562, 0.7109, 0.8505], ["Al", 0.772, 0.0939, 0.7533], ["O", 0.454, 0.0686, 0.8799], ["Nd", 0.7871, 0.3999, 0.8724], ["O", 0.3117, 0.8272, 0.6746], ["Nd", 0.4412, 0.4965, 0.8777], ["O", 0.52, 0.186, 0.9545], ["O", 0.7139, 0.7067, 0.4628], ["O", 0.1146, 0.6299, 0.44], ["Nd", 0.0165, 0.3422, 0.676], ["O", 0.349, 0.2319, 0.5919], ["O", 0.8896, 0.4232, 0.7278], ["Al", 0.644, 0.6081, 0.4976], ["O", 0.4776, 0.5925, 0.7036], ["O", 0.8839, 0.8416, 0.9866], ["O", 0.6454, 0.6929, 0.5462], ["O", 0.4154, 0.3027, 0.7303], ["O", 0.7687, 0.0206, 0.9538], ["O", 0.4801, 0.9534, 0.6089], ["Al", 0.0773, 0.887, 0.8575], ["O", 0.7315, 0.4842, 0.515], ["Al", 0.5843, 0.0978, 0.6864], ["Nd", 0.8476, 0.8237, 0.7873], ["Nd", 0.5246, 0.2564, 0.7955], ["O", 0.4619, 0.4499, 0.8078], ["O", 0.857, 0.9746, 0.7318], ["O", 0.6397, 0.1101, 0.4421], ["Nd", 0.842, 0.0442, 0.5097], ["O", 0.8772, 0.1941, 0.7807], ["O", 0.9624, 0.5237, 0.8966], ["O", 0.0297, 0.0112, 0.4644], ["O", 0.3802, 0.3693, 0.983], ["O", 0.9597, 0.3091, 0.9647], ["Al", 0.8854, 0.5836, 0.7151], ["O", 0.2694, 0.7815, 0.4693], ["O", 0.1165, 0.1319, 0.9849], ["Nd", 0.2952, 0.9937, 0.7387], ["O", 0.0343, 0.1316, 0.5299], ["O", 0.6103, 0.5188, 0.6324], ["O", 0.5098, 0.5479, 0.4753], ["Al", 0.8366, 0.0993, 0.8292], ["O", 0.8288, 0.1827, 0.8741], ["O", 0.1037, 0.8101, 0.6156], ["O", 0.2548, 0.0479, 0.6306], ["O", 0.6717, 0.5833, 0.874], ["O", 0.1841, 0.6272, 0.551], ["Al", 0.8223, 0.1574, 0.6342], ["Al", 0.1919, 0.366, 0.8992], ["Al", 0.5376, 0.8182, 0.5775], ["O", 0.47, 0.9607, 0.4679], ["Al", 0.6039, 0.6377, 0.6709], ["Al", 0.1911, 0.9056, 0.6486], ["O", 0.718, 0.0314, 0.8011]]}, "structure_after_r2scan": {"lattice_angstrom": [[10.88, 0.0, 0.0], [0.0, 10.88, 0.0], [0.0, 0.0, 32.0]], "sites_fractional": [["Si", 0.9772, 0.9681, 0.4203], ["Si", 0.2733, 0.268, 0.4265], ["Si", 0.0142, 0.5188, 0.4239], ["Si", 0.2214, 0.7213, 0.4266], ["Si", 0.5227, 0.0133, 0.4268], ["Si", 0.7316, 0.2169, 0.4279], ["Si", 0.4718, 0.4808, 0.4309], ["Si", 0.7686, 0.767, 0.4224], ["Si", 0.1272, 0.3739, 0.3847], ["Si", 0.3812, 0.1261, 0.3848], ["Si", 0.1269, 0.8668, 0.3818], ["Si", 0.3715, 0.6199, 0.3854], ["Si", 0.6241, 0.374, 0.3893], ["Si", 0.8743, 0.1223, 0.3824], ["Si", 0.6226, 0.8727, 0.3825], ["Si", 0.8772, 0.6262, 0.3811], ["Si", 0.0011, 0.2509, 0.3411], ["Si", 0.2526, 0.0014, 0.3416], ["Si", 0.9998, 0.7488, 0.3382], ["Si", 0.2487, 0.4984, 0.3404], ["Si", 0.5032, 0.2519, 0.3414], ["Si", 0.7479, 0.998, 0.3395], ["Si", 0.4959, 0.7467, 0.3412], ["Si", 0.7472, 0.497, 0.342], ["Si", 0.125, 0.125, 0.2975], ["Si", 0.375, 0.375, 0.2975], ["Si", 0.125, 0.625, 0.2975], ["Si", 0.375, 0.875, 0.2975], ["Si", 0.625, 0.125, 0.2975], ["Si", 0.875, 0.375, 0.2975], ["Si", 0.625, 0.625, 0.2975], ["Si", 0.875, 0.875, 0.2975], ["Si", 0.0, 0.0, 0.255], ["Si", 0.25, 0.25, 0.255], ["Si", 0.0, 0.5, 0.255], ["Si", 0.25, 0.75, 0.255], ["Si", 0.5, 0.0, 0.255], ["Si", 0.75, 0.25, 0.255], ["Si", 0.5, 0.5, 0.255], ["Si", 0.75, 0.75, 0.255], ["Si", 0.125, 0.375, 0.2125], ["Si", 0.375, 0.125, 0.2125], ["Si", 0.125, 0.875, 0.2125], ["Si", 0.375, 0.625, 0.2125], ["Si", 0.625, 0.375, 0.2125], ["Si", 0.875, 0.125, 0.2125], ["Si", 0.625, 0.875, 0.2125], ["Si", 0.875, 0.625, 0.2125], ["Si", 0.0, 0.25, 0.17], ["Si", 0.25, 0.0, 0.17], ["Si", 0.0, 0.75, 0.17], ["Si", 0.25, 0.5, 0.17], ["Si", 0.5, 0.25, 0.17], ["Si", 0.75, 0.0, 0.17], ["Si", 0.5, 0.75, 0.17], ["Si", 0.75, 0.5, 0.17], ["Si", 0.125, 0.125, 0.1275], ["Si", 0.375, 0.375, 0.1275], ["Si", 0.125, 0.625, 0.1275], ["Si", 0.375, 0.875, 0.1275], ["Si", 0.625, 0.125, 0.1275], ["Si", 0.875, 0.375, 0.1275], ["Si", 0.625, 0.625, 0.1275], ["Si", 0.875, 0.875, 0.1275], ["Si", 0.0029, 0.9981, 0.0853], ["Si", 0.2485, 0.2547, 0.0852], ["Si", 0.0039, 0.4948, 0.0859], ["Si", 0.2532, 0.749, 0.0829], ["Si", 0.4986, 0.0023, 0.0828], ["Si", 0.7494, 0.2496, 0.0824], ["Si", 0.4992, 0.499, 0.0823], ["Si", 0.7458, 0.7552, 0.0866], ["Si", 0.1415, 0.3919, 0.0412], ["Si", 0.3703, 0.1312, 0.0411], ["Si", 0.129, 0.8776, 0.0404], ["Si", 0.371, 0.622, 0.0378], ["Si", 0.6267, 0.3756, 0.0368], ["Si", 0.8848, 0.1248, 0.0418], ["Si", 0.6284, 0.8786, 0.04], ["Si", 0.8701, 0.6218, 0.0493], ["Si", 0.0255, 0.2507, 0.0047], ["Si", 0.2253, 0.0329, 0.997], ["Si", 0.9849, 0.748, 0.007], ["Si", 0.2773, 0.4923, 0.9807], ["Si", 0.4747, 0.2702, 0.9964], ["Si", 0.7926, 0.9699, 0.0001], ["Si", 0.5203, 0.7309, 0.9991], ["Si", 0.7363, 0.5344, 0.9999], ["O", 0.1964, 0.1422, 0.7512], ["Al", 0.846, 0.3894, 0.4973], ["O", 0.4721, 0.9758, 0.6989], ["Al", 0.3233, 0.7914, 0.8227], ["O", 0.3298, 0.5862, 0.9437], ["O", 0.837, 0.3202, 0.6353], ["O", 0.9435, 0.462, 0.4634], ["Al", 0.2089, 0.1911, 0.6232], ["Al", 0.4118, 0.0868, 0.6167], ["Al", 0.7293, 0.8887, 0.6466], ["O", 0.9637, 0.0324, 0.8403], ["Nd", 0.5645, 0.9716, 0.9319], ["O", 0.6487, 0.1666, 0.7316], ["Al", 0.9689, 0.7267, 0.6362], ["O", 0.726, 0.5842, 0.6906], ["Nd", 0.8687, 0.7527, 0.9125], ["Al", 0.957, 0.9749, 0.6917], ["Nd", 0.2467, 0.7787, 0.9316], ["Nd", 0.4364, 0.3664, 0.6594], ["O", 0.7174, 0.0474, 0.6584], ["O", 0.8679, 0.6653, 0.5971], ["Al", 0.9858, 0.4944, 0.9474], ["O", 0.1882, 0.0311, 0.853], ["O", 0.4178, 0.7949, 0.5425], ["Al", 0.2543, 0.2744, 0.7266], ["Al", 0.8674, 0.3694, 0.7749], ["Nd", 0.7662, 0.4702, 0.5916], ["O", 0.2677, 0.7377, 0.7734], ["O", 0.5692, 0.3276, 0.8688], ["O", 0.0302, 0.6649, 0.9656], ["Nd", 0.2738, 0.6037, 0.7127], ["O", 0.4836, 0.7125, 0.6215], ["O", 0.107, 0.9196, 0.6966], ["O", 0.2802, 0.5102, 0.6443], ["Al", 0.3443, 0.0615, 0.8427], ["O", 0.151, 0.45, 0.9483], ["O", 0.2859, 0.9739, 0.9557], ["O", 0.9038, 0.3566, 0.5467], ["O", 0.0926, 0.2628, 0.8865], ["O", 0.6208, 0.7975, 0.673], ["O", 0.0809, 0.2673, 0.6062], ["Nd", 0.1055, 0.7967, 0.5354], ["Nd", 0.62, 0.5817, 0.7624], ["Al", 0.4728, 0.2359, 0.9004], ["O", 0.7182, 0.4055, 0.7923], ["O", 0.8843, 0.8542, 0.6589], ["Nd", 0.3464, 0.5829, 0.582], ["Al", 0.7867, 0.7642, 0.5628], ["O", 0.7968, 0.2476, 0.4738], ["Al", 0.9729, 0.2313, 0.5694], ["O", 0.346, 0.3291, 0.903], ["O", 0.8518, 0.1238, 0.5824], ["O", 0.8207, 0.5167, 0.9578], ["O", 0.4673, 0.8002, 0.9574], ["O", 0.9577, 0.7835, 0.8451], ["Al", 0.3606, 0.8788, 0.4998], ["O", 0.3732, 0.9401, 0.8074], ["O", 0.6801, 0.8419, 0.8881], ["O", 0.6398, 0.753, 0.8025], ["O", 0.9547, 0.1206, 0.6691], ["O", 0.1762, 0.4177, 0.7319], ["Nd", 0.0614, 0.5923, 0.8296], ["Nd", 0.9687, 0.1231, 0.9191], ["Al", 0.4653, 0.8502, 0.6594], ["O", 0.2253, 0.2568, 0.6725], ["Nd", 0.116, 0.2103, 0.817], ["O", 0.2374, 0.9714, 0.519], ["O", 0.0301, 0.9049, 0.9139], ["O", 0.2176, 0.1988, 0.4667], ["O", 0.876, 0.6586, 0.7602], ["O", 0.2147, 0.4887, 0.8591], ["O", 0.8629, 0.88, 0.438], ["O", 0.6308, 0.6343, 0.9845], ["O", 0.9911, 0.6063, 0.6732], ["O", 0.9613, 0.4108, 0.8167], ["Al", 0.5997, 0.7379, 0.8557], ["O", 0.8927, 0.8455, 0.5334], ["O", 0.3712, 0.3733, 0.443], ["Al", 0.1485, 0.0874, 0.4959], ["O", 0.5115, 0.1716, 0.6492], ["O", 0.3397, 0.2069, 0.8191], ["O", 0.1951, 0.7874, 0.8585], ["O", 0.6967, 0.8666, 0.5928], ["O", 0.4354, 0.7312, 0.8576], ["Al", 0.7761, 0.101, 0.7547], ["O", 0.457, 0.0812, 0.8821], ["Nd", 0.7746, 0.4202, 0.8676], ["O", 0.3111, 0.8095, 0.6748], ["Nd", 0.4343, 0.5064, 0.8694], ["O", 0.522, 0.2011, 0.953], ["O", 0.7175, 0.7055, 0.4644], ["O", 0.1123, 0.6243, 0.4409], ["Nd", 0.0373, 0.3736, 0.6707], ["O", 0.3459, 0.2227, 0.5963], ["O", 0.9017, 0.422, 0.7251], ["Al", 0.6429, 0.6072, 0.4981], ["O", 0.4801, 0.581, 0.7026], ["O", 0.8785, 0.845, 0.9868], ["O", 0.6452, 0.6935, 0.5467], ["O", 0.4134, 0.2985, 0.7278], ["O", 0.7638, 0.023, 0.9533], ["O", 0.4781, 0.9419, 0.611], ["Al", 0.073, 0.9101, 0.86], ["O", 0.7263, 0.4811, 0.5166], ["Al", 0.5829, 0.0919, 0.6889], ["Nd", 0.8249, 0.8404, 0.793], ["Nd", 0.5204, 0.2827, 0.7904], ["O", 0.4697, 0.4837, 0.7979], ["O", 0.8622, 0.9763, 0.7362], ["O", 0.6352, 0.1068, 0.4431], ["Nd", 0.853, 0.0419, 0.5125], ["O", 0.8797, 0.2049, 0.7814], ["O", 0.9554, 0.5495, 0.8939], ["O", 0.0299, 0.0086, 0.4668], ["O", 0.3747, 0.376, 0.9841], ["O", 0.96, 0.3167, 0.9637], ["Al", 0.8737, 0.5802, 0.7122], ["O", 0.2631, 0.7779, 0.4715], ["O", 0.1159, 0.1366, 0.9827], ["Nd", 0.2915, 0.9537, 0.7393], ["O", 0.0357, 0.1352, 0.5311], ["O", 0.5799, 0.494, 0.6252], ["O", 0.5113, 0.548, 0.4743], ["Al", 0.8341, 0.1231, 0.8312], ["O", 0.8178, 0.2096, 0.8755], ["O", 0.0973, 0.8069, 0.6148], ["O", 0.2519, 0.032, 0.6305], ["O", 0.6494, 0.5904, 0.8709], ["O", 0.1765, 0.6249, 0.5539], ["Al", 0.8303, 0.1574, 0.6366], ["Al", 0.1956, 0.378, 0.8995], ["Al", 0.5386, 0.8087, 0.5788], ["O", 0.4675, 0.9534, 0.469], ["Al", 0.5882, 0.625, 0.6622], ["Al", 0.1887, 0.8913, 0.6498], ["O", 0.7234, 0.0426, 0.8035]]}, "definitions": "The barrier for holes is the channel's valence edge less the insulator's, and that for electrons is the insulator's conduction edge less the channel's. By our own rule, the glass's valence edge passes over one filled level for every 20 anions, which in oxides usually puts it 0.2 to 0.7 eV under the highest, and with nitrogen can put it further. Its conduction edge passes over up to as many empty levels that are spread over fewer than ten atoms.", "run_times": ["r²SCAN and HSE06 on the channel's crystal in our DFT code (8 atoms): 26 s on 16 vCPUs (Intel Xeon).", "melt, quench and vibrations of the glass with PET-MAD, 6 runs (110 atoms): 1,708 to 1,842 s each on 4 vCPUs (Intel Xeon).", "r²SCAN relaxation of the glass in our DFT code, 6 runs (110 atoms): 166 to 825 s each on 16 vCPUs (AMD EPYC, Intel Xeon).", "levels of the glass in our DFT code, once with HSE06 and twice with dielectric-dependent PBE0, 6 runs (110 atoms): 182 to 276 s each on 16 vCPUs (AMD EPYC).", "melt and quench of the insulator on the channel with PET-MAD, 10 runs (224 atoms): 837 to 1,751 s each on 16 vCPUs (AMD EPYC).", "r²SCAN relaxation of the stack in our DFT code, 10 runs (224 atoms): 132 to 279 s each on 16 vCPUs (AMD EPYC, Intel Xeon)."]}